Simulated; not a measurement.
{"what": "The passage of one W atom through monolayer h-BN with a four-atom hole (one N and its three neighbours).", "series": ["Metals through monolayer h-BN with a four-atom hole (one N and its three neighbours) (the metal changes)", "W through openings in monolayer h-BN (the opening changes)"], "method": "Plane-wave PAW DFT in our DFT code, with a smooth cutoff about 510 eV, Gaussian smearing of 0.01 eV, a dipole correction and a search for lower electronic states at each minimum and top. Structures, and every value that names no other method, are from r²SCAN+rVV10 on Γ alone, at its own lattice constant. The values of HSE06+rVV10, rev-vdW-DF2, RPBE are single points at those structures, and not their own minima or saddles. HSE06's rVV10 has our DFT code's own fitted damping. RPBE has no dispersion. The periodic cell is neutral, with one guest, and the sheet free-standing, with no substrate, metal film or field. Energies are static, with no zero-point or thermal terms, and with collinear spin and no spin–orbit coupling.", "search": "The learned potential PET-MAD-S 1.6 proposed the structures: it dropped the atom on up to ten spots of each face (or of one, where they're alike) and put it at 16 random places in the sheet, all within 3.1 Å of the defect's middle. The minima and tops given here were then relaxed in r²SCAN+rVV10, with every atom free and the cell fixed, the tops by a climbing elastic band. The atom was also dropped into the widest channel in r²SCAN+rVV10 itself. The path is the lowest over all those hops, which may be joined through copies by symmetry. Hops that looked far lower than the highest weren't climbed. No path was tried on which the atom stays behind in place of one of the sheet's, so a lower route may exist.", "lab_check": "The barriers are unchecked, as we found no measured one for a metal's passage through a known opening. Against related measurements, mostly on supported sheets or bulk crystals, r²SCAN+rVV10 missed two of our marks. Taking a top under the free atom's energy plus 0.3 eV as passable, it gave 4 of 5 reported outcomes (3 of them inferred with DFT's help), but not the only one that was blocked, Au at bilayer silica. For K on graphene it gave a binding 46% (0.46 eV) stronger, and a height just over 7% lower, than those on graphite, against marks of 25% and 7%. It met our marks on 6 bond lengths in graphene's holes (1.2% off on average; 4 are EXAFS fits of N-doped carbon powders) and on adatoms' sites and magnetism (5 of 6 right, but not Co's site).", "known_errors": "The search can miss a lower path or minimum. A second one, with other random starts and twice the effort, moved 5 of 58 random cases' barriers by over 0.1 eV: one down by 0.4 eV (53%), and four up by 8 to 14%. Another learned potential led DFT to a barrier over 0.1 eV lower in 2 of 27 (by 4 to 5%), and to such a deeper minimum in 1 of 28 (by 7% of its binding). Cells about twice as large moved 10 barriers by 0.05 eV on average (1.5% of their mean, but 45% of the smallest), and their binding energies by up to 7%, though the cases that depend most on the k-mesh weren't among them. In 4 cases VASP, on the same structures, differed by up to 0.02 eV in the barrier (at most 8%) and up to 0.13 eV in the binding energy (29% of that one).", "definitions": "A minimum counts if the guest has pulled none of the sheet's atoms from its place and lies within 3.9 Å of the defect's axis, or else only where no other was found. A landing is the lowest such one that an atom dropped from that side relaxed into, which can lie within the sheet, or at which the proposed paths stopped at over 0.5 Å from the middle on that side, if the way from there has the same top. A barrier is the path's top over that landing, so it leaves out the energy to get away again afterwards. The binding energy is the free atom's and the empty sheet's, less that of the deepest minimum that counts, which needn't lie on the path. A height is over the sheet's middle plane, as that lies about the atom. The solid metal is bcc W.", "empty_sheet": {"cell": "B33N35", "unstrained_lattice_constant_A": 2.499, "faces_are_alike": true, "widest_straight_channel_radius_to_the_nuclei_A": 2.3, "buckling_A": 0.0, "cell_moment_muB": {"r²SCAN+rVV10": 0.0, "HSE06+rVV10": 0.0, "rev-vdW-DF2": 0.0, "RPBE": 0.0}, "highest_filled_and_lowest_empty_level_from_the_upper_vacuum_eV": {"r²SCAN+rVV10": [-5.93, -3.62], "HSE06+rVV10": [-6.51, -3.04]}, "about": "This is the lowest form that was found from starts near the plain cut. One whose atoms have hopped to other sites could be lower.", "largest_move_as_the_opening_relaxed_A": 0.48}, "free_atom_moment_muB": {"r²SCAN+rVV10": 6.0, "HSE06+rVV10": 6.0, "rev-vdW-DF2": 6.0, "RPBE": 6.0}, "outcome": "A negative barrier means that those single points put the top's structure under the landing's, so that they show no barrier at that structure. In r²SCAN+rVV10 the opening holds the atom 11.6 eV more tightly than the perfect sheet does, so getting away costs more than passing.", "energies": {"barrier_from_above_eV": {"r²SCAN+rVV10": 0.05, "HSE06+rVV10": 0.07, "rev-vdW-DF2": -0.07, "RPBE": 0.01}, "binding_energy_eV": {"r²SCAN+rVV10": 11.95, "HSE06+rVV10": 11.71, "rev-vdW-DF2": 11.46, "RPBE": 10.19}, "top_over_the_free_atom_eV": {"r²SCAN+rVV10": -11.9, "HSE06+rVV10": -11.64, "rev-vdW-DF2": -11.53, "RPBE": -10.18}, "deepest_minimum_over_the_solid_metal_eV": {"r²SCAN+rVV10": -3.59}, "top_over_the_solid_metal_eV": {"r²SCAN+rVV10": -3.54}, "deepest_minimum_over_an_adatom_on_the_perfect_sheet_eV": {"r²SCAN+rVV10": -11.61, "HSE06+rVV10": -11.38, "rev-vdW-DF2": -11.11, "RPBE": -10.31}, "top_over_an_adatom_on_the_perfect_sheet_eV": {"r²SCAN+rVV10": -11.56, "HSE06+rVV10": -11.31, "rev-vdW-DF2": -11.18, "RPBE": -10.3}}, "agreement": {"barrier_from_above": "The 4 functionals span 0.14 eV, and differ in sign.", "binding_energy": "The 4 functionals span 1.76 eV (15% of r²SCAN+rVV10's value), and agree on the sign.", "top_over_the_free_atom": "The 4 functionals span 1.72 eV (14% of r²SCAN+rVV10's value), and agree on the sign."}, "landing_from_above": {"height_A": 0.03, "nearest_neighbours_A": {"N": [1.98, 2.09, 2.15, 2.5], "B": [2.54]}, "guest_hirshfeld_moment_muB": 1.28, "guest_bader_charge_e": 2.15, "largest_move_of_a_sheet_atom_A": 0.8, "cell_moment_muB": {"r²SCAN+rVV10": 0.0, "HSE06+rVV10": 0.0, "rev-vdW-DF2": 0.0, "RPBE": 0.0}, "highest_filled_and_lowest_empty_level_from_the_upper_vacuum_eV": {"r²SCAN+rVV10": [-5.76, -5.2], "HSE06+rVV10": [-6.23, -5.11]}}, "top_of_the_path": {"height_A": 0.0, "nearest_neighbours_A": {"N": [2.02, 2.02, 2.3, 2.3], "B": [2.53]}, "guest_hirshfeld_moment_muB": 1.3, "guest_bader_charge_e": 2.15, "largest_move_of_a_sheet_atom_A": 0.64, "cell_moment_muB": {"r²SCAN+rVV10": 0.0, "HSE06+rVV10": 0.0, "rev-vdW-DF2": 2.0, "RPBE": 0.0}, "highest_filled_and_lowest_empty_level_from_the_upper_vacuum_eV": {"r²SCAN+rVV10": [-5.69, -5.3], "HSE06+rVV10": [-6.16, -5.2]}, "energy_of_bending_the_sheet_alone_eV": 2.82}, "path": {"about": "From above to below, in r²SCAN+rVV10. Energies count from the landing from above, and the images' include the smearing's entropy.", "steps": [{"minimum_eV": 0.0, "height_A": 0.03, "nearest_neighbours_A": {"N": [1.98, 2.09, 2.15, 2.5], "B": [2.54]}}, {"hop": "climbed", "top_eV": 0.05, "images_height_A": [0.03, 0.03, 0.0, -0.03, -0.03], "images_eV": [0.0, 0.01, 0.05, 0.01, 0.0], "images_cell_moment_muB": [0.0, 0.0, 0.0, 0.0, 0.0]}, {"minimum_eV": 0.0, "height_A": -0.03, "nearest_neighbours_A": {"N": [1.98, 2.09, 2.15, 2.5], "B": [2.54]}}], "crosses_this_far_from_the_axis_A": 0.5}, "structures": {"about": "Cartesian positions in Å, from r²SCAN+rVV10, of the guest and of 24 of the sheet's atoms about its way.", "cell": [[14.996, 0.0, 0.0], [-7.498, 12.987, 0.0], [0.0, 0.0, 14.0]], "empty": ["B -2.51 2.80 0.00", "N -1.40 1.83 0.00", "N -2.48 4.26 0.00", "B 1.17 -3.57 0.00", "N 0.89 -2.13 0.00", "N 2.29 0.29 0.00", "B 0.00 2.41 0.00", "N 1.40 1.83 0.00", "N 0.00 4.07 0.00", "B 2.09 -1.20 0.00", "N 3.52 -2.03 0.00", "B 3.68 0.77 0.00", "B 2.51 2.80 0.00", "N 3.78 2.18 0.00", "B 1.22 4.93 0.00", "N 2.48 4.26 0.00", "N -3.52 -2.03 0.00", "B -3.68 0.77 0.00", "N -2.29 0.29 0.00", "N -3.78 2.18 0.00", "B -1.17 -3.57 0.00", "N 0.00 -4.37 0.00", "B -2.09 -1.20 0.00", "N -0.89 -2.12 0.00"], "landing_from_above": ["W -0.19 0.49 0.02", "B -2.48 2.88 -0.01", "N -1.18 2.20 0.00", "N -2.49 4.33 -0.02", "B 1.25 -3.67 -0.30", "N 1.34 -2.30 -0.64", "N 2.25 -0.07 -0.02", "B -0.02 3.03 0.06", "N 1.09 2.15 0.12", "N -0.01 4.43 0.06", "B 2.42 -1.47 -0.26", "N 3.72 -2.18 -0.18", "B 3.55 0.65 0.04", "B 2.41 2.83 0.12", "N 3.65 2.11 0.11", "B 1.26 5.10 0.09", "N 2.46 4.31 0.12", "N -3.67 -2.13 0.06", "B -3.62 0.72 0.02", "N -2.29 0.03 0.03", "N -3.71 2.16 0.00", "B -1.17 -3.53 0.05", "N 0.01 -4.35 -0.07", "B -2.38 -1.43 0.07", "N -1.11 -2.08 0.11"], "top_of_the_path": ["W 0.00 0.52 0.00", "B -2.44 2.86 -0.11", "N -1.13 2.19 -0.10", "N -2.47 4.32 -0.11", "B 1.20 -3.62 -0.16", "N 1.19 -2.21 -0.32", "N 2.23 -0.01 -0.01", "B 0.00 3.05 0.00", "N 1.13 2.19 0.09", "N 0.00 4.44 0.00", "B 2.37 -1.45 -0.13", "N 3.68 -2.15 -0.10", "B 3.57 0.69 0.03", "B 2.44 2.86 0.10", "N 3.67 2.14 0.08", "B 1.26 5.12 0.06", "N 2.47 4.32 0.11", "N -3.68 -2.15 0.10", "B -3.57 0.69 -0.03", "N -2.23 -0.01 0.01", "N -3.67 2.14 -0.08", "B -1.20 -3.62 0.16", "N 0.00 -4.38 0.00", "B -2.37 -1.45 0.13", "N -1.19 -2.21 0.32"]}, "run_times": ["relaxation with r²SCAN+rVV10 in our DFT code (2 atoms): 4 s on 8 vCPUs (AMD EPYC).", "starting structures, relaxed by the learned potential PET-MAD-S 1.6 (68 atoms): 63 s on 4 vCPUs (AMD EPYC).", "r²SCAN+rVV10 relaxations in our DFT code, with searches for lower electronic states, 25 runs (68 to 69 atoms): 26 to 649 s each on 16 vCPUs (AMD EPYC).", "a search for resting places and paths, by the learned potential PET-MAD-S 1.6 (69 atoms): 189 s on 8 vCPUs (AMD EPYC).", "r²SCAN+rVV10 climbing elastic band in our DFT code, with a search for lower electronic states at its top (69 atoms): 390 s on 16 vCPUs (AMD EPYC).", "single points in our DFT code, with searches for lower electronic states, by r²SCAN+rVV10, rev-vdW-DF2, RPBE, 4 runs (1 to 69 atoms): 49 to 219 s each on 16 vCPUs (AMD EPYC).", "HSE06+rVV10 single point in our DFT code, started from r²SCAN+rVV10's, with searches for lower electronic states, 4 runs (1 to 69 atoms): 16 to 35 s each on one H200.", "single points in our DFT code, with searches for lower electronic states, by r²SCAN+rVV10 (68 atoms): 158 s on 16 vCPUs (AMD EPYC).", "r²SCAN+rVV10 relaxation of the solid metal in our DFT code (1 atoms): 9 s on 8 vCPUs (AMD EPYC)."]}